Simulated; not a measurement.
{"formula": "ScHfAl2", "space_group": "Cmmm", "property": "a calculation that gave no result", "of": {"calculation": "magnetocrystalline anisotropy", "settings": {"functional": "r2SCAN", "self-consistent": false}}, "method": {"name": "magnetocrystalline anisotropy, for the crystal as relaxed in r²SCAN", "program": "dft"}, "caution": "The crystal's structure or ground state is in some doubt; see the notes after the results.", "structure": {"cell": {"a": 6.089, "b": 8.321, "c": 2.986}, "sites": [["Sc", "2a", 0, 0, 0], ["Hf", "2b", 0.5, 0, 0], ["Al", "4f", 0.25, 0.25, 0.5]], "relaxed_in": "r²SCAN", "starting_structure": "a calculated one from the Alexandria database"}, "ground_state": {"method": "r²SCAN", "program": "dft", "energy_above_hull_meV_per_atom": 65, "magnetic_order": "antiferromagnetic"}, "notes_on_the_results": {"notes": ["The anisotropy is not settled, since the spins' response to spin–orbit coupling could not be solved.", "The remaining notes are on the crystal's structure and ground state.", "DFT often gives a metal weak moments that the real one lacks, so this one's may not be real."]}, "run_times": {"this_calculation": ["r²SCAN single point with force-theorem magnetic anisotropy, stopped by an error (8 atoms, 324 k-points, spin-polarised): 37 s on 16 vCPUs (AMD EPYC)."]}}